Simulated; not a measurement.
{"formula": "ZrMnGe2", "space_group": "Pbam", "property": "magnetic moments under pressure", "method": {"name": "r²SCAN, from cells of slightly less and more volume with the shape and atoms relaxed, at 0 K", "program": "dft", "known_error": "In our tests of r²SCAN on three strongly magnetic metals, the net moment's fall with pressure was within 12% of the measured one in two of them, but three times too small in YFe₂, and in 29 crystals whose d ln m/d ln V was 1 or more, another meta-GGA found no magnetic order in half, and typically differed by a factor of two in the rest."}, "notes": ["The remaining notes are on the crystal's structure and ground state.", "r²SCAN can give a metal moments that are too large, or that the real one lacks, and can choose the wrong order."], "structure": {"cell": {"a": 9.486, "b": 10.388, "c": 8.022}, "sites": [["Zr", "4g", 0.167, 0.1814, 0], ["Zr", "8i", 0.1718, 0.4531, 0.2469], ["Mn", "4e", 0, 0, 0.2467], ["Mn", "8i", 0.0835, 0.7512, 0.2535], ["Ge", "4g", 0.0406, 0.6176, 0], ["Ge", "4g", 0.1307, 0.8981, 0], ["Ge", "4h", 0.0349, 0.6149, 0.5], ["Ge", "4h", 0.1261, 0.9077, 0.5], ["Ge", "8i", 0.1671, 0.1816, 0.3437]], "relaxed_in": "r²SCAN", "starting_structure": "a calculated one from the Materials Project"}, "values": {"log_moment_slope_with_log_volume": 2.07, "hydrostatic_bulk_modulus_GPa": 86.2}, "ground_state": {"method": "r²SCAN", "program": "dft", "energy_above_hull_meV_per_atom": 0, "magnetic_order": "antiferromagnetic"}, "notes_on_the_results": {"notes": ["With 2% less and more volume (steps of 0.02 in ln V), and the shape and atoms relaxed, in the same magnetic order, the pressure changes by +2.00 and −1.45 GPa, which is a bulk modulus of 86.2 GPa. Each 1% of volume changes a by 0.39%, b by 0.49% and c by 0.12%.", "The integral of the spin density's size, which is 0.93 μB per atom, changes by −3.84% when squeezed and by +4.45% when stretched, so d ln m/d ln V is 2.07."]}, "run_times": {"this_property": ["r²SCAN relaxation in a fixed cell, 8 runs (96 atoms, 72 k-points, spin-polarised): from 6.5 min (3 steps) to 34 min (5 steps) on 16 vCPUs, summing to 2.5 h."]}}